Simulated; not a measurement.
{"formula": "ZnO", "space_group": "P6_3mc", "property": "the elastic constants, and the bulk, shear and Young's moduli", "method": {"name": "small strains, starting from the crystal as relaxed in PBE+D3", "program": "our DFT code", "run_in": "PBE+D3", "as_run": ["Our DFT code strained the relaxed crystal, in PBE+D3."], "in_general": "The cell is strained slightly along each independent direction, its atoms are relaxed, and the elastic constants are read from the stresses, in the ground state's own method and magnetic order. The moduli are Hill's means for a dense polycrystal at 0 K. They say how a perfect crystal gives at first, and nothing of when it yields or breaks. Our DFT code, VASP or ABINIT gives the forces and stresses, and our own scripts fit the constants to them. Outside our DFT code they also relax the atoms, and they correct VASP's stress for its cutoff."}, "notes": ["Our DFT code strained the relaxed crystal, in PBE+D3."], "structure": {"cell": {"a": 3.255, "c": 5.255}, "sites": [["Zn", "2b", "1/3", "2/3", 0], ["O", "2b", "1/3", "2/3", 0.3789]], "relaxed_in": "PBE+D3", "starting_structure": "a measured one from the Crystallography Open Database"}, "values": {"bulk_modulus_in_GPa": 136, "shear_modulus_in_GPa": 39, "Young's_modulus_in_GPa": 107}, "notes_on_the_results": {"notes": ["Elastic constants in GPa (atoms relaxed under strains of about 1%, x along a and y in the plane of a and b): C₁₁ = 192, C₁₂ = 116, C₁₃ = 101, C₃₃ = 205, C₄₄ = 35.0.", "A polycrystal, by Hill's mean: bulk modulus 136 GPa, shear modulus 39.2 GPa, Young's modulus 107 GPa, Poisson's ratio 0.37."]}, "run_times": {"this_calculation": ["Our DFT code, PBE+D3 relaxation in a fixed cell for the elastic constants, 4 runs (4 atoms, 1,352 k-points): from 9 s (3 steps) to 33 s (4 steps) on 4 vCPUs (Intel Xeon), summing to 84 s."]}}